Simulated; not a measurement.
{"title": "Selective deposition: RuO₄ [ruthenium tetroxide] on a layer of the inhibitor tBuCOOH [pivalic acid] on amorphous SiO₂ with 4.1 OH per nm²", "layer": {"each_molecule_binds_by": "tBuCOOH + OH* → C₅H₉O₂* + H₂O", "molecules_in_the_full_cell": 4, "molecules_per_nm2": 2.8, "note": "The layer is taken as given here, whether or not it would form and last at a process's temperature."}, "notation": "A star marks what is bound to the surface, and an inhibitor's group is written as its formula in square brackets.", "series": [{"series": "Selective deposition: RuO₄ [ruthenium tetroxide] on a layer of tBuCOOH [pivalic acid] on each surface", "what_changes": "the surface"}, {"series": "Selective deposition: each precursor on a layer of tBuCOOH [pivalic acid] on amorphous SiO₂ with 4.1 OH per nm²", "what_changes": "the precursor"}, {"series": "Selective deposition: RuO₄ [ruthenium tetroxide] on a layer of each inhibitor on amorphous SiO₂ with 4.1 OH per nm²", "what_changes": "the inhibitor"}], "method": {"slab": "The slab was cut from a glass that the learned potential PET-MAD-S 1.6 quenched from the melt, and that r²SCAN+rVV10 relaxed to zero stress. Its lower part is held, and the cut bonds there are capped with H or OH. That potential chose which silanols to condense, and annealed the top, and r²SCAN+rVV10 then chose among several forms. Learned potentials proposed the layer's packing. For this record DFT relaxed all but the 34 held atoms of the slab's 157 (Si₂₉C₂₀H₄₄O₆₄), in a periodic cell of 12.05 by 12.04 Å at 91° (1.45 nm²) that is 27.5 Å high. Those atoms and that height are the full layer's.", "dft": "Plane-wave PAW DFT, with a cutoff of 540 eV (around which the plane waves fade out), the Γ point alone, Gaussian smearing of 0.01 eV and a dipole correction. Each gas is one molecule in a box, at the same cutoff. Structures were converged on r²SCAN+rVV10's own forces, to 0.05 eV/Å, or at worst 0.1, unless a doubt says otherwise, by our optimiser, in which a learned potential only chooses the next point. Each energy is then a single point with a search for lower electronic states, magnetic ones included. The values in HSE06-D3(BJ), optB88-vdW and rev-vdW-DF2 are such single points on r²SCAN+rVV10's structures, and not those methods' own minima or saddles.", "search": "The structures were proposed by the potential PET-MAD (PET-MAD-S 1.6, learned from r²SCAN without spin), with D3(BJ) added. For binding, the whole precursor was dropped on the layer from up to 32 starts, and the lowest were briefly annealed with the layer. A reaction's own start counts as bound too, unless the potential's way in to it has a hump that would hinder it. A lower start behind such a hump is noted, or listed as a reaction if it binds by over 1.8 eV. Each search's energies count from the lowest, in DFT, of a few forms of the layer alone, among them any lower one that it had itself made. These reactions were searched, unless a note says otherwise: the sort that is fastest on the clean face and up to two others, at the roomiest places that the layer leaves, and the likeliest of a few sorts of attack on the inhibitor. For each, the precursor was lowered into the layer from up to 32 starts, held with its bonds half made, and annealed. The lowest structures were climbed to saddles, or scanned along those bonds. Where the top was low, the precursor was also drawn back out by stages, to look for a higher point on its way in. DFT then converged the best path's top and its products, but didn't follow the path between them. A saddle has a negative curvature in DFT along the reacting bonds, and may have soft unstable motions besides. Where none was reached, the top is a structure that springs held, without the springs' energy, which can lie above or below the true saddle. Where the way in has a top too, the values are for the one whose free energy at 500 K is estimated to be higher, and each rate takes whichever is higher by its own method and temperature. A second learned potential also annealed some of the best structures, and its structure is used where DFT found that clearly lower. A lower pose or path, or another reaction altogether, may exist.", "states": "All of these are r²SCAN+rVV10's, unless a key names another method. An atom's number is its place in the cell, and a bonded neighbour is any atom within about 1.3 times the sum of the covalent radii, which at a saddle can be a mere contact. Energies count from the surface before the step, with any arriving gas far away. Atoms' moments are Hirshfeld's. A slab's gap and edges are those of the whole thin slab at its k-points, surface states and underside included, so they aren't the material's own. The dipole is the whole cell's, and is positive where its positive end is on top. The room above a site is the mean distance to the inhibitors' nearest heavy atom from points 1.5, 3 and 4.5 Å above it, each counted up to 6 Å. Positions are those of the precursor and the atoms that hold it, with the vacuum along +z.", "rates": "Rates are by transition-state theory, from each named method's energies on r²SCAN+rVV10's structures, with a value for each temperature. The spread is the range of the methods' logarithms. rev-vdW-DF2 and optB88-vdW are close kin, so their agreement shows little. Gases are ideal, with their translation, rigid rotation, symmetry number and spin. Calculated vibrations are r²SCAN+rVV10's harmonic ones, of the whole molecule and of the surface's light atoms that it engages. A small imaginary one counts as real, and any under 50 cm⁻¹ is raised to that. Vibrations from the clean face are r²SCAN+rVV10's harmonic ones for the same sort of state without the inhibitor, so they leave out any entropy that crowding takes. Estimated vibrations come from a rule of ours, which turns a gas's rigid motions into soft vibrations and is fitted to calculated ones, so their prefactors are only typical ones. On 919 calculated states, most of them outside that fit, it misses the free energy's thermal part by 12% on average (about 13-fold in a rate at 280 °C), and by far more with bulky ligands, so it's shifted to match a like calculated state where there is one. Every site is taken to cover 0.2 nm², to match the calculated one, to ignore its neighbours and to trap each molecule that strikes it while it's empty. Desorption follows from that by detailed balance. “At once” marks a constant over kT/h, about 10¹³ s⁻¹, where this theory fails and no spread is given. A reaction's rate is how fast an unreacted site is converted for good, if that were its only reaction. A product can fall back until its by-product leaves, or until a further step uses it up, which is assumed to take a second. Only the time that a site spends unreacted is counted, so a rate can exceed that step's. The rate includes the wait for a molecule, so it can't exceed the collisions, and methods that all reach that limit may still differ on the barrier. Tunnelling, other conformers and a weakly bound molecule's free gliding are left out, so the spread isn't the whole error. These are single steps on an ideal face, and not rates of growth."}, "known_errors": ["This method's transition states missed our check against measurements: r²SCAN+rVV10 put 18 of 19, mostly of small molecules on silicon and metals, lower against the gas than experiments do, and was off by 0.38 eV on average (76% of their mean size, or 3.7 decades in a rate at 250 °C), and rev-vdW-DF2 by 0.30 eV (59%). A second check judged r²SCAN+rVV10's mean errors by pass marks that we fixed beforehand. Its measurements are mostly of small molecules, and its desorptions mostly of weakly bound ones, near 200 K. The 55 free-energy barriers to desorption from metals were 22% off, mostly too high, which passes, but is no better than guessing one value for all (rev-vdW-DF2 was 30% off, mostly too low, and misses). Without Au and Ag r²SCAN+rVV10's error is 32%, which would miss. The 31 on bare oxides and graphite were 18% off, which passes (rev-vdW-DF2 was 29% off, and misses). The 20 prefactors of desorption were 1.5 decades off, mostly too high, which only just passes, but is no better than guessing one value for all. The 16 free-energy barriers to a first reaction on metals were 26% off, mostly too low, which misses (rev-vdW-DF2 was 26% off, mostly too low, and misses). The 14 free-energy barriers to a layer's decomposition on metals were 51% off, mostly too high, which misses, and is no better than guessing one value for all (rev-vdW-DF2 was 50% off, and misses). The worst was four times too high, in a perfect layer that left its fragments no free site, and 3 more layers gave no value. The 10 chances that a precursor reacts at a collision were 4.2 decades off, too high in 8, which misses, and is no better than guessing one value for all (rev-vdW-DF2 was 4.0 decades off, too high in 8, and misses). About half of those references are our estimates from the dose that saturates a face, whereas the calculation is for its best site. The 12 chances that H₂ or CH₄ reacts at a collision with a metal were 1.6 decades off, too high in 12, which passes (rev-vdW-DF2 was 1.0 decades off, too high in 10, and passes). The 43 full layers' densities were 27% off, which misses. On metals the outcome was right for 42 of 43 molecules that react on heating, and 18 of 27 that leave whole, which misses. Another 5 of its slowest cases hadn't ended. No rate was checked for a precursor of Mo, Ru or Hf, on a native oxide, or for any precursor on a layer.", "The layer is one packing in a small periodic cell, on an ideal slab, and a missing molecule repeats in every cell. A real layer has a range of gaps, and boundaries and dirt, and can spread aside to make room. A co-reactant can also change it, as by hydrolysing a silane's remaining ligands. So these numbers don't say whether a real film grows. No barrier in a layer has been checked against a measurement.", "Forty cases on layers were searched again, from another seed and with twice the effort. In r²SCAN+rVV10, 76 bound states moved by 0.06 eV on average (5% of the binding), and three were lower by 0.2 to 0.9 eV. 126 reactions' tops moved by 0.15 eV (13% of their mean distance from the gas's level): 12 were lower by 0.2 to 1.3 eV, and 14 higher by 0.2 to 1.0. So the fastest rate at 250 °C moved over a hundredfold on 17 of 75 faces. Both searches share their potentials and their rules for sites, and can miss the same path.", "Outside the rates, energies are electronic ones, extrapolated to no smearing, with no zero-point, thermal or entropy terms and no spin–orbit coupling. They hold for this slab and coverage, and the slab's size wasn't varied for this case.", "These are calculated steps on ideal slabs, and no forecast of whether or where a film grows, even where the methods agree. A rule that we built on such steps called 22 of 50 published cases of selective deposition rightly (44%), where always saying “no selectivity” gets 25.", "The SiO₂ slab isn't in its lowest form. The values here count from the slab as it was prepared, unless they say otherwise."], "doubts": ["This is one patch of 1.5 nm² of one glass, whose sites differ from each other and from other patches'. It has strained small rings, and hollows about 5 Å deep."], "on_the_full_layer": {"the_layer_alone": {"room_above_the_roomiest_site_Å": 3.4, "gap_eV": {"r²SCAN+rVV10": 5.18, "HSE06-D3(BJ)": 6.57}, "band_edges_from_the_vacuum_eV": {"r²SCAN+rVV10": {"highest_filled": -6.33, "lowest_empty": -1.15}, "HSE06-D3(BJ)": {"highest_filled": -7.2, "lowest_empty": -0.63}}, "dipole_e_Å": 0.52}, "binding": {"value": {"quantity": "adsorption energy of the whole precursor, which is negative where it binds", "eV": {"r²SCAN+rVV10": -0.57, "HSE06-D3(BJ)": -0.59, "optB88-vdW": -0.68, "rev-vdW-DF2": -0.45}, "agreement": "The slab's 4 methods with dispersion agree on the sign, and span 0.23 eV, or 40% of r²SCAN+rVV10's value."}, "held_by": "no bond or hydrogen bond, going by distances", "shortest_distances_Å": {"its Ru to an inhibitor's O": 3.32}, "height_of_its_Ru_above_the_undisturbed_layer's_highest_heavy_atom_Å": -2.0, "bader_charge_of_the_bound_molecule_e": -0.06}, "reactions": [{"sort": "addition of the face's O–H to its oxo ligand", "equation": "O–H* + RuO₄ → O–RuO₃(OH)*", "outcome": "DFT converged a saddle, which in the learned potential leads from the whole precursor to the products. On the way in between the inhibitors, the potential found no hump that lay above both its own top of the reaction and a level 1.1 eV under the gas.", "values": [{"quantity": "energy of the saddle, from the layer and the gas apart", "eV": {"r²SCAN+rVV10": 0.97, "HSE06-D3(BJ)": 1.14, "optB88-vdW": 0.82, "rev-vdW-DF2": 1.03}, "agreement": "The slab's 4 methods with dispersion agree on the sign, and span 0.32 eV, or 33% of r²SCAN+rVV10's value."}, {"quantity": "barrier, from the bound precursor to the saddle", "eV": {"r²SCAN+rVV10": 1.55, "HSE06-D3(BJ)": 1.73, "optB88-vdW": 1.5, "rev-vdW-DF2": 1.48}, "agreement": "The slab's 4 methods with dispersion span 0.25 eV, or 16% of r²SCAN+rVV10's value."}, {"quantity": "that top less the same reaction's on the clean face, each from its own reactants apart, in its own cell and at its own best site, which needn't be the same one", "eV": {"r²SCAN+rVV10": 0.34, "HSE06-D3(BJ)": 0.33, "optB88-vdW": 0.29, "rev-vdW-DF2": 0.32}, "agreement": "The slab's 4 methods with dispersion agree on the sign, and span 0.05 eV, or 15% of r²SCAN+rVV10's value."}, {"quantity": "reaction energy with all the products on the surface, from the layer and the gas apart", "eV": {"r²SCAN+rVV10": 0.68, "HSE06-D3(BJ)": 0.8, "optB88-vdW": 0.53, "rev-vdW-DF2": 0.76}, "agreement": "The slab's 4 methods with dispersion agree on the sign, and span 0.27 eV, or 40% of r²SCAN+rVV10's value."}], "notes": ["In HSE06-D3(BJ) the atoms' moments differ much from r²SCAN+rVV10's in the products on the surface."], "states": [{"state": "the reaction's top", "energy_eV": 0.97, "lengths_Å": {"H91–O159": 1.1, "Ru158–O90": 2.25, "O90–H91": 1.36}, "height_of_its_Ru_above_the_undisturbed_layer's_highest_heavy_atom_Å": -2.7, "bonded_neighbours_Å": {"O90": "Si69 1.61, Ru158 2.25", "H91": "O159 1.10", "Ru158": "O161 1.67, O160 1.68, O162 1.68, O159 1.81, O90 2.25", "O159": "H91 1.10, Ru158 1.81"}, "bader_charges_e": {"O90": -1.42, "H91": 0.65, "Ru158": 2.43, "O159": -0.86}, "gap_eV": {"r²SCAN+rVV10": 0.45, "HSE06-D3(BJ)": 1.4}, "dipole_e_Å": 0.28}, {"state": "the products on the surface", "energy_eV": 0.68, "lengths_Å": {"H91–O159": 0.98, "Ru158–O90": 2.01, "O90–H91": 1.94}, "height_of_its_Ru_above_the_undisturbed_layer's_highest_heavy_atom_Å": -2.9, "bonded_neighbours_Å": {"O90": "Si69 1.62, Ru158 2.01", "H91": "O159 0.98", "Ru158": "O161 1.67, O160 1.69, O162 1.69, O159 1.89, O90 2.01", "O159": "H91 0.98, Ru158 1.89"}, "bader_charges_e": {"O90": -1.34, "H91": 0.63, "Ru158": 2.45, "O159": -0.93}, "gap_eV": {"r²SCAN+rVV10": 0.5, "HSE06-D3(BJ)": 1.71}, "dipole_e_Å": 0.16}]}, {"sort": "an attack at a C–H bond of the inhibitor's, whose carbon is bonded to C", "equation": "[C₅H₈O₂]H* + RuO₄ → [C₅H₈O₂]ORuO₂(OH)*", "outcome": "DFT converged a saddle, which in the learned potential leads from the whole precursor to the products. On the way in between the inhibitors, the potential found no hump that lay above both its own top of the reaction and a level 1.1 eV under the gas.", "values": [{"quantity": "energy of the saddle, from the layer and the gas apart", "eV": {"r²SCAN+rVV10": 0.91, "HSE06-D3(BJ)": 0.89, "optB88-vdW": 0.87, "rev-vdW-DF2": 0.93}, "agreement": "The slab's 4 methods with dispersion agree on the sign, and span 0.06 eV, or 7% of r²SCAN+rVV10's value."}, {"quantity": "barrier, from the bound precursor to the saddle", "eV": {"r²SCAN+rVV10": 1.48, "HSE06-D3(BJ)": 1.48, "optB88-vdW": 1.55, "rev-vdW-DF2": 1.38}, "agreement": "The slab's 4 methods with dispersion span 0.17 eV, or 11% of r²SCAN+rVV10's value."}, {"quantity": "reaction energy with all the products on the surface, from the layer and the gas apart", "eV": {"r²SCAN+rVV10": -1.2, "HSE06-D3(BJ)": -1.91, "optB88-vdW": -1.01, "rev-vdW-DF2": -0.89}, "agreement": "The slab's 4 methods with dispersion agree on the sign, and span 1.02 eV, or 85% of r²SCAN+rVV10's value."}], "states": [{"state": "the reaction's top", "energy_eV": 0.91, "lengths_Å": {"H122–O159": 1.14, "C112–O160": 2.36, "C112–H122": 1.43}, "height_of_its_Ru_above_the_undisturbed_layer's_highest_heavy_atom_Å": 1.1, "bonded_neighbours_Å": {"C112": "H120 1.08, H121 1.10, C111 1.51", "H122": "O159 1.14", "O159": "H122 1.14, Ru158 1.78", "O160": "Ru158 1.73"}, "bader_charges_e": {"C112": -0.09, "H122": 0.41, "O159": -0.79, "O160": -0.66}, "gap_eV": {"r²SCAN+rVV10": 1.57, "HSE06-D3(BJ)": 2.71}, "dipole_e_Å": 0.11}, {"state": "the products on the surface", "energy_eV": -1.2, "lengths_Å": {"H122–O159": 0.97, "C112–O160": 1.42, "C112–H122": 3.78}, "height_of_its_Ru_above_the_undisturbed_layer's_highest_heavy_atom_Å": 0.7, "bonded_neighbours_Å": {"C112": "H121 1.09, H120 1.09, O160 1.42, C111 1.54", "H122": "O159 0.97", "O159": "H122 0.97, Ru158 1.89", "O160": "C112 1.42, Ru158 1.87"}, "bader_charges_e": {"C112": 0.5, "H122": 0.57, "O159": -0.97, "O160": -0.95}, "gap_eV": {"r²SCAN+rVV10": 1.49, "HSE06-D3(BJ)": 2.8}, "dipole_e_Å": 0.47}], "positions_Å": {"the reaction's top": "C111 5.83 7.12 17.00; C112 6.43 6.30 18.12; H120 6.37 5.23 17.99; H121 7.43 6.61 18.42; H122 6.09 6.88 19.39; Ru158 4.38 6.37 20.82; O159 5.85 7.29 20.43; O160 4.51 5.58 19.29; O161 4.63 5.28 22.08; O162 3.02 7.37 20.85"}}], "rates": {"celsius": [150, 250, 350], "gas_pressure_Pa": 10, "log10_collisions_with_a_site_per_second": [4.3, 4.3, 4.2], "the_whole_molecule": {"vibrations": "estimated", "entropy_of_adsorption_J_per_mol_K_at_250_C_and_1_bar": -141, "desorption": {"log10_prefactor_per_second_at_250_C": 15.4, "arrhenius_activation_energy_eV_at_250_C": {"r²SCAN+rVV10": 0.46, "rev-vdW-DF2": 0.34, "optB88-vdW": 0.57, "HSE06-D3(BJ)": 0.48}, "log10_rate_constant_per_second": {"r²SCAN+rVV10": [9.9, 11.0, 11.7], "rev-vdW-DF2": [11.3, 12.1, 12.6], "optB88-vdW": [8.6, 10.0, 10.8], "HSE06-D3(BJ)": [9.7, 10.8, 11.5], "spread": [2.7, 2.1, 1.8]}}, "log10_share_of_sites_taken_if_it_did_not_react": {"r²SCAN+rVV10": [-5.6, -6.7, -7.4], "rev-vdW-DF2": [-7.0, -7.9, -8.4], "optB88-vdW": [-4.3, -5.7, -6.6], "HSE06-D3(BJ)": [-5.4, -6.5, -7.3], "spread": [2.7, 2.2, 1.8]}}, "reactions": [{"equation": "O–H* + RuO₄ → O–RuO₃(OH)*", "note": "By r²SCAN+rVV10 at 150 °C its product mostly falls back, so its rate rests on the assumed further step, and would be higher if that is quicker.", "vibrations": "from the clean face and estimated", "over_its_transition_state_from_the_bound_molecule": {"log10_prefactor_per_second_at_250_C": 11.2, "log10_rate_constant_per_second": {"r²SCAN+rVV10": [-5.5, -2.3, -0.1], "rev-vdW-DF2": [-4.7, -1.6, 0.4], "optB88-vdW": [-4.9, -1.8, 0.3], "HSE06-D3(BJ)": [-7.6, -4.0, -1.6], "spread": [2.9, 2.4, 2.0]}}, "log10_rate_per_site_per_second_if_it_were_the_only_reaction": {"r²SCAN+rVV10": [-21.2, -19.4, -18.2], "rev-vdW-DF2": [-22.1, -20.2, -18.9], "optB88-vdW": [-19.4, -18.0, -17.0], "HSE06-D3(BJ)": [-22.6, -20.6, -19.2], "spread": [3.2, 2.6, 2.2]}}, {"equation": "[C₅H₈O₂]H* + RuO₄ → [C₅H₈O₂]ORuO₂(OH)*, where the inhibitor's group is in square brackets", "vibrations": "calculated and estimated", "over_its_transition_state_from_the_bound_molecule": {"log10_prefactor_per_second_at_250_C": 12.2, "arrhenius_activation_energy_eV_at_250_C": {"r²SCAN+rVV10": 1.35, "rev-vdW-DF2": 1.25, "optB88-vdW": 1.42, "HSE06-D3(BJ)": 1.35}, "log10_rate_constant_per_second": {"r²SCAN+rVV10": [-3.9, -0.8, 1.3], "rev-vdW-DF2": [-2.7, 0.1, 2.1], "optB88-vdW": [-4.7, -1.5, 0.7], "HSE06-D3(BJ)": [-3.8, -0.8, 1.3], "spread": [2.0, 1.6, 1.4]}}, "log10_reverse_rate_constant_per_second": {"r²SCAN+rVV10": [-10.7, -6.2, -3.1], "rev-vdW-DF2": [-7.3, -3.4, -0.8], "optB88-vdW": [-8.0, -4.0, -1.3], "HSE06-D3(BJ)": [-18.9, -12.8, -8.7], "spread": [11.6, 9.4, 7.9]}, "log10_chance_that_a_colliding_molecule_reacts_before_it_leaves": {"r²SCAN+rVV10": [-13.8, -11.8, -10.4], "rev-vdW-DF2": [-14.0, -12.0, -10.6], "optB88-vdW": [-13.3, -11.4, -10.1], "HSE06-D3(BJ)": [-13.5, -11.6, -10.2], "spread": [0.7, 0.6, 0.5]}, "log10_rate_per_site_per_second_if_it_were_the_only_reaction": {"r²SCAN+rVV10": [-9.5, -7.5, -6.2], "rev-vdW-DF2": [-9.7, -7.7, -6.4], "optB88-vdW": [-9.0, -7.2, -5.9], "HSE06-D3(BJ)": [-9.2, -7.3, -6.0], "spread": [0.7, 0.5, 0.5]}}]}}, "on_the_layer_with_one_molecule_missing": {"the_layer_alone": {"room_above_the_roomiest_site_Å": 4.3, "gap_eV": {"r²SCAN+rVV10": 5.1, "HSE06-D3(BJ)": 6.26}, "band_edges_from_the_vacuum_eV": {"r²SCAN+rVV10": {"highest_filled": -6.59, "lowest_empty": -1.48}, "HSE06-D3(BJ)": {"highest_filled": -7.46, "lowest_empty": -1.2}}, "dipole_e_Å": -0.13}, "binding": {"value": {"quantity": "adsorption energy of the whole precursor, which is negative where it binds", "eV": {"r²SCAN+rVV10": -0.56, "HSE06-D3(BJ)": -0.6, "optB88-vdW": -0.66, "rev-vdW-DF2": -0.46}, "agreement": "The slab's 4 methods with dispersion agree on the sign, and span 0.20 eV, or 36% of r²SCAN+rVV10's value."}, "held_by": "no bond or hydrogen bond, going by distances", "shortest_distances_Å": {"its O to the face's Si": 3.19}, "height_of_its_Ru_above_the_undisturbed_layer's_highest_heavy_atom_Å": -2.0, "bader_charge_of_the_bound_molecule_e": -0.03}, "reactions": [{"sort": "addition of the face's O–H to its oxo ligand", "equation": "O–H* + RuO₄ → O–RuO₃(OH)*", "outcome": "DFT converged a saddle, which in the learned potential leads from the whole precursor to the products. On the way in between the inhibitors, the potential found no hump that lay above both its own top of the reaction and a level 1.1 eV under the gas.", "values": [{"quantity": "energy of the saddle, from the layer and the gas apart", "eV": {"r²SCAN+rVV10": 0.77, "HSE06-D3(BJ)": 0.95, "optB88-vdW": 0.74, "rev-vdW-DF2": 0.93}, "agreement": "The slab's 4 methods with dispersion agree on the sign, and span 0.21 eV, or 27% of r²SCAN+rVV10's value."}, {"quantity": "barrier, from the bound precursor to the saddle", "eV": {"r²SCAN+rVV10": 1.34, "HSE06-D3(BJ)": 1.54, "optB88-vdW": 1.4, "rev-vdW-DF2": 1.38}, "agreement": "The slab's 4 methods with dispersion span 0.20 eV, or 15% of r²SCAN+rVV10's value."}, {"quantity": "that top less the same reaction's on the clean face, each from its own reactants apart, in its own cell and at its own best site, which needn't be the same one", "eV": {"r²SCAN+rVV10": 0.14, "HSE06-D3(BJ)": 0.14, "optB88-vdW": 0.2, "rev-vdW-DF2": 0.22}, "agreement": "The slab's 4 methods with dispersion agree on the sign, and span 0.08 eV, or 57% of r²SCAN+rVV10's value."}, {"quantity": "reaction energy with all the products on the surface, from the layer and the gas apart", "eV": {"r²SCAN+rVV10": 0.53, "HSE06-D3(BJ)": 0.7, "optB88-vdW": 0.52, "rev-vdW-DF2": 0.72}, "agreement": "The slab's 4 methods with dispersion agree on the sign, and span 0.20 eV, or 38% of r²SCAN+rVV10's value."}], "notes": ["In HSE06-D3(BJ) the atoms' moments differ much from r²SCAN+rVV10's in the products on the surface."], "states": [{"state": "the reaction's top", "energy_eV": 0.77, "lengths_Å": {"H95–O145": 1.1, "Ru144–O94": 2.26, "O94–H95": 1.34}, "height_of_its_Ru_above_the_undisturbed_layer's_highest_heavy_atom_Å": -3.4, "bonded_neighbours_Å": {"O94": "Si79 1.60, Ru144 2.26", "H95": "O145 1.10", "Ru144": "O146 1.67, O147 1.68, O148 1.69, O145 1.81, O94 2.26", "O145": "H95 1.10, Ru144 1.81"}, "bader_charges_e": {"O94": -1.45, "H95": 0.65, "Ru144": 2.43, "O145": -0.85}, "gap_eV": {"r²SCAN+rVV10": 0.52, "HSE06-D3(BJ)": 1.5}, "dipole_e_Å": 0.05}, {"state": "the products on the surface", "energy_eV": 0.53, "lengths_Å": {"H95–O145": 0.97, "Ru144–O94": 1.99, "O94–H95": 1.94}, "height_of_its_Ru_above_the_undisturbed_layer's_highest_heavy_atom_Å": -2.9, "bonded_neighbours_Å": {"O94": "Si79 1.62, Ru144 1.99", "H95": "O145 0.97", "Ru144": "O146 1.68, O147 1.69, O148 1.69, O145 1.90, O94 1.99", "O145": "H95 0.97, Ru144 1.90"}, "bader_charges_e": {"O94": -1.36, "H95": 0.62, "Ru144": 2.45, "O145": -0.94}, "gap_eV": {"r²SCAN+rVV10": 0.64, "HSE06-D3(BJ)": 1.82}, "dipole_e_Å": 0.0}]}, {"sort": "an attack at a C–H bond of the inhibitor's, whose carbon is bonded to C", "equation": "[C₅H₈O₂]H* + RuO₄ → [C₅H₈O₂]ORuO₂(OH)*", "outcome": "DFT converged a saddle, which in the learned potential leads from the whole precursor to the products. On the way in between the inhibitors, the potential found no hump that lay above both its own top of the reaction and a level 1.1 eV under the gas.", "values": [{"quantity": "energy of the saddle, from the layer and the gas apart", "eV": {"r²SCAN+rVV10": 0.82, "HSE06-D3(BJ)": 0.78, "optB88-vdW": 0.76, "rev-vdW-DF2": 0.91}, "agreement": "The slab's 4 methods with dispersion agree on the sign, and span 0.15 eV, or 18% of r²SCAN+rVV10's value."}, {"quantity": "barrier, from the bound precursor to the saddle", "eV": {"r²SCAN+rVV10": 1.38, "HSE06-D3(BJ)": 1.38, "optB88-vdW": 1.42, "rev-vdW-DF2": 1.37}, "agreement": "The slab's 4 methods with dispersion span 0.05 eV, or 4% of r²SCAN+rVV10's value."}, {"quantity": "reaction energy with all the products on the surface, from the layer and the gas apart", "eV": {"r²SCAN+rVV10": -1.4, "HSE06-D3(BJ)": -2.09, "optB88-vdW": -1.21, "rev-vdW-DF2": -1.06}, "agreement": "The slab's 4 methods with dispersion agree on the sign, and span 1.03 eV, or 74% of r²SCAN+rVV10's value."}], "notes": ["In HSE06-D3(BJ) the atoms' moments differ much from r²SCAN+rVV10's in the reaction's top."], "states": [{"state": "the reaction's top", "energy_eV": 0.82, "lengths_Å": {"H106–O145": 1.11, "C98–O146": 2.45, "C98–H106": 1.5}, "height_of_its_Ru_above_the_undisturbed_layer's_highest_heavy_atom_Å": -0.6, "bonded_neighbours_Å": {"C98": "H107 1.08, H108 1.09, C97 1.50", "H106": "O145 1.11", "O145": "H106 1.11, Ru144 1.79", "O146": "Ru144 1.74"}, "bader_charges_e": {"C98": -0.11, "H106": 0.43, "O145": -0.82, "O146": -0.7}, "gap_eV": {"r²SCAN+rVV10": 1.51, "HSE06-D3(BJ)": 2.48}, "dipole_e_Å": -0.21}, {"state": "the products on the surface", "energy_eV": -1.4, "lengths_Å": {"H106–O145": 0.97, "C98–O146": 1.43, "C98–H106": 3.57}, "height_of_its_Ru_above_the_undisturbed_layer's_highest_heavy_atom_Å": -0.2, "bonded_neighbours_Å": {"C98": "H107 1.09, H108 1.10, O146 1.43, C97 1.53", "H106": "O145 0.97", "O145": "H106 0.97, Ru144 1.87", "O146": "C98 1.43, Ru144 1.86"}, "bader_charges_e": {"C98": 0.48, "H106": 0.57, "O145": -0.94, "O146": -0.94}, "gap_eV": {"r²SCAN+rVV10": 1.72, "HSE06-D3(BJ)": 2.88}, "dipole_e_Å": -0.21}], "positions_Å": {"the reaction's top": "C97 13.32 1.70 16.74; C98 12.46 2.31 17.81; H106 13.53 3.24 18.31; H107 11.50 2.69 17.48; H108 12.42 1.80 18.77; Ru144 13.38 5.41 19.08; O145 14.31 3.92 18.71; O146 11.95 4.61 18.48; O147 13.26 5.68 20.73; O148 13.80 6.67 18.05"}}], "rates": {"celsius": [150, 250, 350], "gas_pressure_Pa": 10, "log10_collisions_with_a_site_per_second": [4.3, 4.3, 4.2], "the_whole_molecule": {"vibrations": "estimated", "entropy_of_adsorption_J_per_mol_K_at_250_C_and_1_bar": -141, "desorption": {"log10_prefactor_per_second_at_250_C": 15.4, "arrhenius_activation_energy_eV_at_250_C": {"r²SCAN+rVV10": 0.45, "rev-vdW-DF2": 0.35, "optB88-vdW": 0.55, "HSE06-D3(BJ)": 0.49}, "log10_rate_constant_per_second": {"r²SCAN+rVV10": [10.0, 11.1, 11.7], "rev-vdW-DF2": [11.3, 12.1, 12.6], "optB88-vdW": [8.8, 10.1, 11.0], "HSE06-D3(BJ)": [9.6, 10.7, 11.5], "spread": [2.5, 2.0, 1.6]}}, "log10_share_of_sites_taken_if_it_did_not_react": {"r²SCAN+rVV10": [-5.7, -6.8, -7.5], "rev-vdW-DF2": [-7.0, -7.8, -8.4], "optB88-vdW": [-4.5, -5.9, -6.7], "HSE06-D3(BJ)": [-5.3, -6.5, -7.2], "spread": [2.5, 1.9, 1.7]}}, "reactions": [{"equation": "O–H* + RuO₄ → O–RuO₃(OH)*", "note": "By r²SCAN+rVV10 at 150 °C its product mostly falls back, so its rate rests on the assumed further step, and would be higher if that is quicker.", "vibrations": "from the clean face and estimated", "over_its_transition_state_from_the_bound_molecule": {"log10_prefactor_per_second_at_250_C": 11.2, "log10_rate_constant_per_second": {"r²SCAN+rVV10": [-2.9, -0.2, 1.6], "rev-vdW-DF2": [-3.5, -0.7, 1.2], "optB88-vdW": [-3.7, -0.9, 1.1], "HSE06-D3(BJ)": [-5.4, -2.2, -0.1], "spread": [2.5, 2.0, 1.7]}}, "log10_rate_per_site_per_second_if_it_were_the_only_reaction": {"r²SCAN+rVV10": [-19.4, -18.0, -17.0], "rev-vdW-DF2": [-21.6, -19.8, -18.5], "optB88-vdW": [-19.2, -17.9, -16.9], "HSE06-D3(BJ)": [-21.4, -19.7, -18.4], "spread": [2.4, 1.9, 1.6]}}, {"equation": "[C₅H₈O₂]H* + RuO₄ → [C₅H₈O₂]ORuO₂(OH)*, where the inhibitor's group is in square brackets", "vibrations": "calculated and estimated", "over_its_transition_state_from_the_bound_molecule": {"log10_prefactor_per_second_at_250_C": 12.1, "arrhenius_activation_energy_eV_at_250_C": {"r²SCAN+rVV10": 1.26, "rev-vdW-DF2": 1.24, "optB88-vdW": 1.3, "HSE06-D3(BJ)": 1.26}, "log10_rate_constant_per_second": {"r²SCAN+rVV10": [-2.9, 0.0, 1.9], "rev-vdW-DF2": [-2.7, 0.1, 2.1], "optB88-vdW": [-3.3, -0.4, 1.6], "HSE06-D3(BJ)": [-2.9, 0.0, 1.9], "spread": [0.6, 0.5, 0.5]}}, "log10_reverse_rate_constant_per_second": {"r²SCAN+rVV10": [-12.2, -7.4, -4.2], "rev-vdW-DF2": [-9.2, -5.0, -2.1], "optB88-vdW": [-9.2, -5.0, -2.1], "HSE06-D3(BJ)": [-20.0, -13.7, -9.4], "spread": [10.8, 8.7, 7.3]}, "log10_chance_that_a_colliding_molecule_reacts_before_it_leaves": {"r²SCAN+rVV10": [-12.9, -11.1, -9.8], "rev-vdW-DF2": [-13.9, -11.9, -10.5], "optB88-vdW": [-12.2, -10.5, -9.3], "HSE06-D3(BJ)": [-12.5, -10.8, -9.5], "spread": [1.7, 1.4, 1.2]}, "log10_rate_per_site_per_second_if_it_were_the_only_reaction": {"r²SCAN+rVV10": [-8.6, -6.8, -5.6], "rev-vdW-DF2": [-9.6, -7.7, -6.3], "optB88-vdW": [-7.9, -6.3, -5.1], "HSE06-D3(BJ)": [-8.2, -6.5, -5.3], "spread": [1.7, 1.4, 1.2]}}]}}, "run_times": ["annealing of the layer with the learned potential PET-MAD and D3(BJ), 2 runs (143 to 157 atoms): 914 to 1,053 s each on 16 vCPUs (Intel Xeon).", "search for the precursor's poses on the layer with the learned potential PET-MAD and D3(BJ), 2 runs (148 to 162 atoms): 642 to 742 s each on 16 vCPUs (AMD EPYC).", "search for the precursor's reaction in the layer with the learned potential PET-MAD and D3(BJ), 4 runs (148 to 162 atoms): 1,941 to 2,251 s each on 16 vCPUs (AMD EPYC, Intel Xeon).", "r²SCAN+rVV10 relaxation of a molecule in the DFT code, with the learned potential PET-MAD choosing the steps (5 atoms): 27 s on 8 vCPUs (AMD EPYC).", "r²SCAN+rVV10 single point of a molecule in the DFT code, with a search for lower electronic states (5 atoms): 35 s on 8 vCPUs (AMD EPYC).", "r²SCAN+rVV10 relaxation, with the learned potential PET-MAD choosing the steps, 23 runs (143 to 162 atoms): 35 to 210 s each on 16 vCPUs (AMD EPYC, Intel Xeon).", "anneals by molecular dynamics, and relaxations with a learned potential, and not DFT, 8 runs (148 to 162 atoms): 54 to 161 s each on one shared H100.", "r²SCAN+rVV10 single point, with a search for lower electronic states, 12 runs (143 to 162 atoms): 90 to 937 s each on 16 vCPUs (AMD EPYC, Intel Xeon).", "r²SCAN+rVV10 search for a saddle in the DFT code, with the learned potential PET-MAD choosing the steps, 7 runs (148 to 162 atoms): 123 to 2,179 s each on 16 vCPUs (AMD EPYC, Intel Xeon).", "rev-vdW-DF2 single point, with a search for lower electronic states, 2 runs (143 to 157 atoms): 49 to 194 s each on 16 vCPUs (AMD EPYC, Intel Xeon).", "optB88-vdW single point, with a search for lower electronic states, 2 runs (143 to 157 atoms): 46 to 54 s each on 16 vCPUs (AMD EPYC).", "HSE06-D3(BJ) single point, with a search for lower electronic states (157 atoms): 21 s on one H100.", "rev-vdW-DF2 single point of a molecule in the DFT code, with a search for lower electronic states (5 atoms): 14 s on 8 vCPUs (AMD EPYC).", "optB88-vdW single point of a molecule in the DFT code, with a search for lower electronic states (5 atoms): 13 s on 8 vCPUs (AMD EPYC).", "HSE06-D3(BJ) single point of a molecule in the DFT code, with a search for lower electronic states (5 atoms): 16 s on 8 vCPUs (AMD EPYC).", "rev-vdW-DF2 single points on 5 structures in the DFT code, with a search for lower electronic states, 2 runs (148 to 162 atoms): 315 to 1,387 s each on 16 vCPUs (AMD EPYC, Intel Xeon).", "optB88-vdW single points on 5 structures in the DFT code, with a search for lower electronic states, 2 runs (148 to 162 atoms): 330 to 514 s each on 16 vCPUs (AMD EPYC, Intel Xeon).", "HSE06-D3(BJ) single points on 5 structures in the DFT code, with a search for lower electronic states (162 atoms): 104 s on one H100.", "r²SCAN+rVV10 force constants by finite differences in the DFT code, 4 runs (143 to 162 atoms): 236 to 768 s each on 16 vCPUs (AMD EPYC, Intel Xeon).", "r²SCAN+rVV10 force constants by finite differences in the DFT code (5 atoms): 96 s on 8 vCPUs (AMD EPYC).", "HSE06-D3(BJ) single point, with a search for lower electronic states (143 atoms): 329 s on 16 vCPUs (Intel Xeon).", "HSE06-D3(BJ) single points on 5 structures in the DFT code, with a search for lower electronic states (148 atoms): 1,883 s on 16 vCPUs (AMD EPYC)."]}